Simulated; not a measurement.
{"material": "amorphous As₁₆Se₄₈S₂₆Te₁₀", "family": "infrared chalcogenide glasses", "design": {"base": "Se", "second": "As", "second_percent": 16, "third": "Te", "third_percent": 10, "fourth": "S", "fourth_percent": 26}, "nominal_atomic_percent": {"As": 16.0, "S": 26.0, "Se": 48.0, "Te": 10.0}, "method": "One cell of this glass, which learned potentials quenched from the melt and DFT then relaxed. One cell's values scatter about the glass's. The melts were cooled under a load, which was chosen to bring six trial glasses near their measured densities. So fast a quench leaves more disorder than a real glass has, and the composition may really crystallise or unmix. VASP then calculated the cells in r²SCAN+rVV10 at one k-point, without spin. A cell counts as relaxed if no force is over 0.15 eV/Å. A learned potential proposes how the ions follow a strain or a field, and directions in which it slides are pinned. That can leave one cell's modulus a fifth too high. The moduli are Voigt's averages, an upper bound. Neighbours are counted within 0.4 Å of the sum of their covalent radii but not across four-membered rings, and their means are over the atoms. The mean bond length averages each kind of bond's median. The formation energy is from the elements' crystals and molecules, whose runs had their own cutoff and k-meshes, with no correction. The electrons' responses are plain r²SCAN's. The spectrum is of independent electrons on a finer mesh, with the empty bands raised by HSE06's shift. Tauc's line is fitted where α is 100,000 to 400,000 per cm. The index is at 1550 nm, from that spectrum alone. The index leaves out the defects' absorption, below the Tauc gap or under 0.25 eV in r²SCAN. A nearly gapless cell's index can be a fifth from the others'.", "check_against_measurements": {"summary": "Against measurements on chalcogenide films and glasses, this method's mean error, and its root-mean-square error in a change, were: density 3% low and 4% (32 cases, and 1 with no value); Young's modulus 14% low and 20% (32 cases); index 7% high and 11% (18 cases); dielectric constant κ 4% high and 24% (8 cases, and 2 with no value); Tauc gap 22% low and 29% (27 cases). Over amorphous materials of all sorts, they were 1% high and 2% for 50 bond lengths, and 1% high and 13% for 53 coordination numbers. Between like materials the Tauc gap did no better than predicting no change. There were too few cases to judge dielectric constant κ. No formation energy or thermal conductivity was compared.", "properties": {"density": {"bar": "met", "least_change_taken_as_resolved": "10%"}, "Young's modulus": {"bar": "missed, with an error in a change of 20%, against a bar of 13% and 44% for predicting no change", "least_change_taken_as_resolved": "22%"}, "refractive index": {"bar": "missed, with an error in a change of 11%, against a bar of 3.5% and 22% for predicting no change", "least_change_taken_as_resolved": "13%"}, "mean bond length": {"bar": "missed, with an error in a change of 2.7% among films, against a bar of 2% and 22% for predicting no change", "least_change_taken_as_resolved": "4%"}, "mean coordination number": {"bar": "missed, with an error in a change of 13% (15% among films), against a bar of 10% and 69% for predicting no change", "least_change_taken_as_resolved": "17%"}}, "failed": {"Tauc gap, between like materials": "an error in a change of 29%, against a bar of 9% and 24% for predicting no change"}}, "atoms_in_the_cell": {"As": 16, "S": 26, "Se": 48, "Te": 10}, "density_g_per_cm3": 3.99, "youngs_modulus_gpa": 12.347, "mean_coordination": 2.16, "mean_bond_length_angstrom": 2.356, "formation_energy_ev_per_atom": 0.046, "static_dielectric_constant": 9.323, "refractive_index": 2.717, "tauc_gap_ev": 1.467, "bulk_modulus_gpa": 11.068, "shear_modulus_gpa": 4.698, "electronic_dielectric_constant": 7.253, "hse06_gap_between_levels_at_gamma_ev": 1.754, "failures": [], "structure_from_the_learned_potential": {"cubic_cell_side_angstrom": 14.305, "positions_angstrom": {"As": [[4.395, 4.534, 14.09], [3.504, 10.343, 7.992], [11.642, 10.335, 3.885], [2.008, 3.969, 0.242], [12.184, 10.554, 10.49], [10.281, 0.519, 2.045], [7.482, 6.009, 6.969], [6.536, 3.06, 4.982], [2.736, 4.6, 10.641], [6.506, 8.603, 9.307], [7.415, 13.853, 11.416], [0.163, 9.833, 8.171], [4.364, 7.488, 1.196], [8.882, 4.612, 1.351], [1.931, 4.511, 3.688], [0.719, 11.346, 12.656]], "S": [[2.035, 9.295, 9.342], [2.388, 9.75, 6.096], [1.948, 9.468, 13.029], [4.526, 11.522, 10.997], [0.629, 6.436, 6.513], [11.825, 9.545, 1.76], [7.283, 6.923, 10.712], [2.608, 2.297, 10.669], [9.906, 8.565, 12.425], [3.802, 0.323, 5.582], [8.757, 5.074, 13.464], [13.082, 10.235, 12.551], [12.274, 14.161, 11.244], [3.564, 10.281, 13.996], [6.698, 1.235, 10.134], [1.56, 5.625, 1.727], [2.482, 1.791, 6.146], [14.062, 4.034, 4.2], [8.249, 11.386, 13.494], [6.85, 1.443, 1.986], [10.932, 3.759, 1.996], [10.395, 12.565, 1.564], [6.51, 5.286, 5.064], [6.385, 8.458, 0.877], [5.704, 14.07, 2.189], [3.046, 4.954, 8.461]], "Se": [[4.53, 13.768, 7.504], [7.812, 11.192, 2.864], [5.245, 10.056, 12.565], [4.993, 0.388, 13.3], [0.736, 1.628, 9.788], [2.768, 14.067, 13.102], [9.937, 1.815, 6.803], [3.165, 11.861, 3.249], [10.578, 1.01, 10.122], [9.255, 7.347, 3.739], [6.392, 12.098, 10.034], [7.367, 4.04, 8.352], [8.448, 12.285, 6.631], [11.889, 13.592, 5.118], [11.688, 3.331, 7.229], [0.478, 5.452, 10.67], [5.515, 7.285, 7.584], [1.065, 4.542, 7.519], [0.44, 0.953, 5.935], [12.924, 8.488, 9.444], [8.679, 9.046, 8.306], [3.137, 2.342, 1.645], [9.41, 13.276, 10.099], [2.701, 12.618, 8.393], [14.072, 1.869, 3.844], [10.656, 5.78, 4.895], [6.59, 12.917, 3.881], [5.175, 5.246, 1.913], [13.097, 8.828, 5.091], [0.526, 6.481, 12.82], [6.694, 9.098, 2.986], [8.858, 2.337, 4.777], [10.245, 12.451, 13.683], [11.044, 4.945, 8.806], [8.628, 10.294, 11.66], [0.132, 11.876, 0.7], [3.888, 10.004, 4.489], [13.368, 12.053, 4.034], [8.465, 1.134, 0.501], [2.167, 6.601, 4.923], [5.908, 2.611, 7.201], [13.831, 11.896, 9.317], [9.56, 6.935, 1.47], [4.276, 6.778, 13.194], [13.871, 1.108, 11.874], [12.212, 0.695, 0.652], [9.458, 7.224, 10.735], [7.947, 10.03, 6.287]], "Te": [[1.358, 10.266, 2.222], [12.491, 3.296, 0.249], [12.406, 6.452, 13.835], [11.476, 7.507, 6.541], [1.727, 0.287, 1.152], [13.348, 7.637, 1.891], [9.305, 3.162, 12.033], [11.766, 4.024, 11.151], [10.973, 12.294, 7.104], [5.747, 2.528, 12.018]]}}, "structure_relaxed_by_dft": {"cubic_cell_side_angstrom": 14.349, "positions_angstrom": {"As": [[4.304, 4.422, 14.304], [3.516, 10.623, 7.859], [11.845, 10.382, 3.833], [1.942, 3.933, 0.617], [12.272, 10.583, 10.449], [10.205, 0.621, 2.005], [7.256, 6.028, 6.811], [6.412, 3.207, 4.862], [2.519, 4.218, 11.326], [6.886, 8.687, 9.216], [7.339, 13.937, 11.211], [0.285, 9.651, 8.29], [4.353, 7.489, 1.266], [8.874, 4.54, 1.388], [1.879, 4.729, 4.009], [0.76, 11.469, 12.628]], "S": [[2.284, 9.384, 9.297], [2.299, 10.158, 5.997], [1.766, 9.454, 12.957], [4.54, 11.564, 10.84], [1.31, 5.998, 7.179], [11.792, 9.529, 1.734], [7.488, 6.873, 10.524], [2.373, 2.121, 10.29], [9.876, 8.609, 12.488], [3.612, 0.285, 5.342], [8.762, 5.096, 13.551], [12.968, 10.763, 12.597], [12.023, 14.138, 11.174], [3.569, 10.114, 13.699], [6.362, 1.305, 10.151], [1.588, 5.734, 1.978], [2.441, 1.816, 6.044], [14.039, 4.293, 4.478], [8.04, 11.309, 13.466], [6.806, 1.254, 1.944], [10.927, 3.653, 2.017], [10.203, 12.634, 1.791], [5.864, 5.367, 5.189], [6.354, 8.453, 0.89], [5.806, 13.837, 2.044], [3.778, 5.309, 9.766]], "Se": [[4.497, 13.816, 7.218], [7.931, 10.946, 2.843], [5.086, 9.788, 12.123], [4.756, 0.372, 13.295], [0.335, 1.679, 9.796], [2.39, 0.391, 13.251], [9.775, 1.988, 6.509], [3.526, 11.647, 3.019], [10.467, 1.145, 10.094], [9.206, 7.073, 3.962], [6.345, 12.188, 9.811], [7.265, 4.105, 8.315], [8.598, 12.14, 6.631], [11.81, 13.743, 4.885], [11.653, 3.183, 7.205], [0.424, 5.315, 10.83], [5.533, 7.538, 7.618], [2.959, 4.641, 7.846], [0.351, 1.118, 5.982], [13.267, 8.441, 9.864], [9.076, 8.847, 8.096], [3.07, 2.387, 2.087], [9.192, 13.579, 9.633], [2.691, 12.877, 8.37], [13.912, 2.167, 3.991], [10.984, 5.889, 5.012], [6.742, 12.744, 3.761], [5.177, 5.262, 2.006], [13.586, 8.956, 4.748], [0.397, 6.469, 12.898], [6.671, 8.939, 3.029], [8.855, 3.196, 4.677], [10.13, 12.148, 14.024], [11.194, 4.858, 8.809], [8.874, 10.482, 11.657], [0.196, 11.936, 0.7], [3.924, 9.873, 4.489], [13.402, 12.283, 3.909], [8.412, 1.137, 0.418], [1.97, 6.844, 5.251], [6.041, 2.501, 7.107], [13.952, 11.825, 9.229], [9.532, 6.864, 1.661], [4.116, 6.649, 13.35], [13.685, 0.895, 11.94], [12.156, 0.607, 0.663], [9.643, 7.244, 10.787], [8.429, 9.867, 6.078]], "Te": [[1.472, 10.287, 2.095], [12.475, 3.233, 0.238], [12.353, 6.34, 13.978], [12.139, 7.638, 6.403], [1.774, 0.271, 1.377], [13.335, 7.601, 1.941], [9.171, 3.175, 12.075], [11.679, 3.919, 11.193], [11.09, 12.52, 7.013], [5.616, 2.484, 12.168]]}}, "run_times": ["melt and quench on a learned NEP in LAMMPS, and an anneal on PET-MAD-S 1.6, 6 runs (100 atoms): 809 to 898 s each on 4 vCPUs (Intel Xeon).", "r²SCAN+rVV10 relaxation in VASP, 6 runs (100 atoms): 944 to 4,219 s each on 16 vCPUs (AMD EPYC, Intel Xeon).", "r²SCAN response to a field in VASP, with no result, 2 runs: 173 to 25,544 s each on 16 vCPUs (AMD EPYC).", "r²SCAN+rVV10 elastic constants in VASP, 5 runs (100 atoms): 1,009 to 2,564 s each on 16 vCPUs (AMD EPYC, Intel Xeon).", "HSE06 levels in VASP, 4 runs (100 atoms): 166 to 219 s each on 16 vCPUs (AMD EPYC, Intel Xeon).", "r²SCAN optical spectrum in VASP, 4 runs (100 atoms): 624 to 1,053 s each on 16 vCPUs (AMD EPYC).", "r²SCAN response to a field in VASP, 2 runs (100 atoms): 2,176 to 2,704 s each on 16 vCPUs (AMD EPYC, Intel Xeon).", "r²SCAN+rVV10 force constants in VASP, 2 runs (100 atoms): 756 to 809 s each on 16 vCPUs (AMD EPYC)."]}